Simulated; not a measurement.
{"formula": "Fe6CoRu", "space_group": "R-3m", "property": "plasma frequency and Fermi velocity", "method": {"name": "r²SCAN", "program": "The DFT code and BoltzTraP2 26.3.1", "known_error": "In our tests on 28 metals, its plasma frequencies missed the measured ones by 13% in the median and were mostly too high, most of all in the magnets Fe and FeSn, at 1.7 and 2.6 times the measured."}, "notes": ["BoltzTraP2 interpolated the bands from 663 irreducible k-points. The sums over the Fermi surface are at 300 K, without spin–orbit coupling. The plasma frequency is Drude's, unscreened. All electrons are taken to have one mean free path λ, which isn't calculated. Correlations that make electrons heavier are left out.", "These are the figures of the magnetic order that is given, and can change much with that order.", "The remaining notes are on the crystal's structure and ground state.", "r²SCAN puts the magnetic metals Cr, Fe and Co too low in energy beside many of their compounds, so one that has been made can seem unstable, most of all where that element is among its competing phases.", "r²SCAN can give a metal moments that are too large, or that the real one lacks, and can choose the wrong order."], "caution": "The crystal's structure or ground state is in some doubt; see the notes after the results.", "values": {"plasma_frequency_eV": 3.32, "rms_fermi_velocity_1e5_m_per_s": 3.27, "resistivity_times_mean_free_path_1e-16_ohm_m2": 17.1, "lowest_plasma_frequency_eV": 3.06, "highest_plasma_frequency_eV": 3.44, "resistivity_times_mean_free_path_along_best_axis_1e-16_ohm_m2": 16.3, "resistivity_times_mean_free_path_along_worst_axis_1e-16_ohm_m2": 19.1, "spin_polarisation_of_current_percent": -46}, "structure": {"cell": {"a": 4.088, "c": 19.902}, "sites": [["Fe", "6c", 0, 0, 0.1225], ["Fe", "6c", 0, 0, 0.2499], ["Fe", "6c", 0, 0, 0.3727], ["Co", "3a", 0, 0, 0], ["Ru", "3b", 0, 0, 0.5]], "relaxed_in": "r²SCAN", "starting_structure": "a calculated one from the Alexandria database"}, "ground_state": {"method": "r²SCAN", "program": "dft", "energy_above_hull_meV_per_atom": 34, "magnetic_order": "ferromagnetic"}, "notes_on_the_results": {"notes": ["The plasma frequency is 3.44 eV in the ab plane and 3.06 along c, with a root mean square of 3.32.", "The resistivity times λ is 16.3 × 10⁻¹⁶ Ω m² in the ab plane and 19.1 along c, with a harmonic mean of 17.1.", "The mean plasma frequency is 1.72 eV for the majority spin and 2.84 eV for the minority spin, which add in squares. In these sums the two spins have 0.15 and 0.32 states per eV and atom, with root-mean-square velocities of 2.97 and 3.41 × 10⁵ m/s. With one relaxation time, the current's spin polarisation is 46%, in favour of the minority spin.", "The remaining notes are on the crystal's structure and ground state.", "The ground state leaves out spin–orbit coupling, which is strong on Ru, and can change or remove the moments, and with them the order and any gap."]}, "run_times": {"this_property": ["r²SCAN single point with band energies, 6 runs (8 atoms, 864 k-points, spin-polarised): from 13 s (bands at 98 k-points) to 26 s (bands at 320 k-points) on 16 vCPUs (AMD EPYC), summing to 1.9 min.", "BoltzTraP2, band interpolation and Boltzmann transport, 3 runs (8 atoms): from 11 s (12 bands, 98 irreducible k-points) to 14 s (13 bands, 663 irreducible k-points) on 4 vCPUs (AMD EPYC), summing to 37 s.", "Together these used 32 vCPU-minutes."]}}